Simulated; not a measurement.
{"formula": "Ba5Ta4O15", "space_group": "P-3m1", "property": "point defect", "of": {"defect": "Cl on O's site", "site": ["O", "6i", 0.1633, 0.8367, 0.3859]}, "method": {"name": "DD-RSH-CAM supercell at one k-point, with the atoms held where r²SCAN left them after a search in PBEsol, and corrected for its size", "program": "VASP 6.6.1, with our DFT code for the band gap and the permittivities, and pydefect 0.10.1 for the correction", "known_error": "Seventeen donors' levels were 0.19 eV from measured ones on average, but the six deeper than 0.1 eV were 0.4 off and the worst 1.7."}, "notes": ["Charges from +1 to −1 were calculated, in a supercell of 72 atoms whose images lie 10.0 Å apart. There, at one mean-value k-point, away from Γ, VASP relaxed nine defect structures with PBEsol, and then, with r²SCAN, the best at each charge that the defect held. A relaxation stops, often at its first step in the second functional, once it is predicted to gain under 4 meV more in the first or 8 meV in the second, and that gain is counted. One that runs out of steps may have up to 50 meV left. The size correction (after Kumagai and Oba) uses a static permittivity of 19 to 49 by axis. Of three sites it is on the one that is lowest at a charge of +1, by 1.04 and 1.28 eV in PBEsol. Its other charges were started only there, and on another site its levels may differ.", "Only the nearest neighbours are listed, so longer bonds may be left out.", "The remaining notes are on the crystal's structure and ground state.", "In a wide-gap oxide of Ti, V, Nb, Ta, Mo or W, the gap in r²SCAN is typically 0 to 15% below the measured edge of absorption, by our tests.", "With spin–orbit coupling a gap in r²SCAN is usually too narrow, so it needn't be nearer the real one than the gap without."], "caution": "Some of these results are doubtful; see the notes after them.", "structure": {"cell": {"a": 5.8, "c": 11.85}, "sites": [["Ba", "1a", 0, 0, 0], ["Ba", "2d", "1/3", "2/3", 0.2114], ["Ba", "2d", "1/3", "2/3", 0.5681], ["Ta", "2c", 0, 0, 0.3137], ["Ta", "2d", "1/3", "2/3", 0.8962], ["O", "3e", 0.5, 0, 0], ["O", "6i", 0.1633, 0.8367, 0.3859], ["O", "6i", 0.1689, 0.8311, 0.8093]], "relaxed_in": "r²SCAN", "starting_structure": "a measured one from the Crystallography Open Database"}, "values": {"host_band_gap_eV": 5.64, "stable_charges": [1, 0], "further_charges_may_be_stable": true, "transition_levels": [{"charges": "+1/0", "above_valence_band_eV": 5.09, "below_conduction_band_eV": 0.54}]}, "ground_state": {"method": "r²SCAN", "program": "our DFT code", "energy_above_hull_meV_per_atom": 0, "magnetic_order": "none"}, "notes_on_the_results": {"notes": ["VASP then ran DD-RSH-CAM on two of the defect's structures and on the perfect cell, with the atoms held. Those are the states that were stable in r²SCAN or might become so, and the hybrid hasn't tested any other charge. The valence-band top is the perfect cell's highest level, moved by r²SCAN's step from its k-point to the true top, and the gap of 5.6 eV is DD-RSH-CAM's by our DFT code. These values leave out spin–orbit coupling, which narrows the ground state's gap by 0.11 eV. DD-RSH-CAM's share of exact exchange falls from 100% at short range to 23% at long range, which is the inverse of the crystal's electronic permittivity, and is half way between at 0.3 Å. Where a band edge is made of d levels whose shell isn't full, DD-RSH-CAM's gap can be far too wide: by 1 to 3 eV in the monoxides from MnO to NiO (Liu et al., 2020, J. Phys.: Condens. Matter 32, 015502). In our tests it is 0.7 eV too wide in TiO₂, whose shell is empty, and in LiCoO₂, whose cobalt has no moment, it is 6.5 eV where HSE06 gives 4.2.", "As the Fermi level rises through the gap, the defect's charge goes from +1 to 0. (+1/0) lies 5.09 eV above the valence-band top and 0.54 eV below the conduction-band bottom. No negative state was found to be stable in the gap (but no starting structure put a second electron into the first one's distortion).", "Counting from the valence-band top, the study from r²SCAN's energies, in HSE06's gap of 4.5 eV, has (+1/0) at 4.14 eV. That puts (+1/0) 0.39 eV below HSE06's conduction-band bottom. That study's energy at a charge of 0 isn't plain r²SCAN's, whose self-interaction tends to spread a carrier. The trapped electron's energy is taken from its orbital, as calculated in the same structure without that carrier. Not all of that study's levels are settled.", "At a charge of +1, it has 1 Ta at 2.37 Å and 4 Ba at 2.88 to 3.05 Å, where O had 1 Ta at 1.85 Å and 4 Ba at 2.68 to 2.95 Å, and lies 0.3 Å off the site. At a charge of 0, with one unpaired electron and 53% of the atoms' spin on one Ta, it has 1 Ta at 2.39 Å, 4 Ba at 2.87 to 3.05 Å and 2 O at 2.89 Å, where O had 1 Ta at 1.85 Å, 4 Ba at 2.68 to 2.95 Å and 2 O at 2.96 Å, and lies 0.3 Å off the site.", "At a charge of 0, DD-RSH-CAM leaves a force of 0.9 eV/Å, net of any in the perfect cell, on an atom, so that state might gain up to some tenths of an eV by relaxing. With self-interaction taken out, the study in r²SCAN traps an electron 0.39 eV from the conduction-band bottom, at a charge of 0. Methods can differ by half an eV or more on such a carrier, even on one structure.", "At a charge of −1 the extra electrons spread widely from each of the search's usual starting structures that settled in PBEsol, whose conduction band lies too low. So three distorted starting structures were relaxed again at a k-point where that band lies 0.18 eV higher. None gave a settled structure with those electrons localised in the gap. A DX centre isn't ruled out."]}, "run_times": {"this_property": ["Our DFT code, r²SCAN DFPT permittivity and Born charges with their ground state (24 atoms, 36 k-points, further k-points of its own for the field's response): 17 s on 16 vCPUs (AMD EPYC).", "Our DFT code, RPA@r²SCAN dielectric matrix at one q-point with its ground state (24 atoms, 4 k-points, 1,440 empty bands, 150 eV screening cutoff): 47 s on 16 vCPUs (AMD EPYC).", "Our DFT code, DD-RSH-CAM single point (24 atoms, 36 k-points): 75 s on 16 vCPUs (AMD EPYC).", "Our DFT code, DD-RSH-CAM's screened stand-in single point with band energies (24 atoms, 36 k-points, bands at 1 k-point): 88 s on 16 vCPUs (AMD EPYC).", "Our DFT code, HSE06 single point with band energies (24 atoms, 36 k-points, bands at 1 k-point): 71 s on 16 vCPUs (AMD EPYC).", "Our DFT code, r²SCAN single point with band energies (24 atoms, 75 k-points, bands at 4 k-points): 15 s on 4 vCPUs (AMD EPYC).", "Our DFT code, r²SCAN DFPT Γ-point phonons, permittivity and Born charges with their ground state (24 atoms, 36 k-points, further k-points of its own for the field's response): 56 s on 16 vCPUs (AMD EPYC).", "pydefect, finite-size charge corrections, 12 runs: 2 to 4 s each on 4 vCPUs, summing to 34 s.", "Its runs, timed or not, include those on the perfect crystal, and the semilocal search for the defect's structures."]}}